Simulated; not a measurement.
{"formula": "AlVO4", "space_group": "P6_3mc", "property": "Seebeck coefficient against doping and temperature", "of": {"carriers": "electrons"}, "method": {"name": "Boltzmann equation at a constant relaxation time, on HSE06's bands with spin–orbit coupling, as our own script fitted them to its levels and r²SCAN's", "program": "The DFT code and BoltzTraP2 26.3.1", "known_error": "In our only tests with gaps over 1 eV in r²SCAN, on three oxides and TiCoSb, whose gaps reach 2.2 eV, it fell short of all 14 measured coefficients, typically by a third. Our checks add no k-points between the lines that a note describes, so a value can occasionally be off by several times what they show, above all where many bands cross near an edge, as in a supercell."}, "notes": ["Each mass is that of one parabolic band with as many electrons and the same conductivity or Seebeck coefficient.", "The values without an axis are for grains of all orientations side by side.", "While one sign of carrier conducts, the coefficient depends on how the relaxation time changes with energy, and not on its length. The second set of values has scattering in proportion to the density of states, which in doped crystals missed measurements by more, nearly always falling short, and sometimes had the wrong sign.", "Doping only moves the Fermi level in the static crystal's bands, which is crude at 10²¹ per cm³. Phonon drag and polarons are left out, and whether the crystal can be so doped or so heated isn't calculated.", "The remaining notes are on the crystal's structure and ground state.", "In our tests on thirteen oxides of pentavalent V, the gap in r²SCAN was from 13% narrower than the measured one to 30% wider, and more often wider."], "caution": "Some of these results are doubtful; see the notes after them.", "structure": {"cell": {"a": 5.624, "c": 9.169}, "sites": [["Al", "2b", "1/3", "2/3", 0], ["V", "2b", "1/3", "2/3", 0.3754], ["O", "2b", "1/3", "2/3", 0.1903], ["O", "6c", 0.4977, 0.5023, 0.4369]], "relaxed_in": "r²SCAN", "starting_structure": "a calculated one from the Open Quantum Materials Database"}, "values": {"net_doping_per_cm3": [1e+18, 1e+19, 1e+20, 1e+21], "seebeck_coefficient_microvolt_per_K": {"300 K": [-716, -517, -320, -134], "600 K": [-782, -584, -385, -189], "900 K": [-817, -619, -420, -222]}, "seebeck_coefficient_with_scattering_by_density_of_states_microvolt_per_K": {"300 K": [-670, -471, -275, -100], "600 K": [-747, -548, -350, -157], "900 K": [-788, -590, -392, -195]}, "seebeck_coefficient_by_axis_microvolt_per_K": {"a": {"300 K": [-703, -505, -307, -119], "600 K": [-776, -578, -380, -186], "900 K": [-820, -621, -423, -228]}, "c": {"300 K": [-730, -531, -334, -148], "600 K": [-788, -589, -391, -192], "900 K": [-814, -616, -418, -218]}}, "conductivity_over_relaxation_time_1e18_per_ohm_m_s": {"300 K": [0.0083, 0.083, 0.82, 7.3], "600 K": [0.006, 0.06, 0.6, 5.5], "900 K": [0.0045, 0.045, 0.44, 4.1]}, "conductivity_over_relaxation_time_by_axis_1e18_per_ohm_m_s": {"a": {"300 K": [0.0066, 0.066, 0.65, 5.4], "600 K": [0.0044, 0.044, 0.43, 3.9], "900 K": [0.0032, 0.032, 0.32, 3.0]}, "c": {"300 K": [0.012, 0.12, 1.2, 11], "600 K": [0.0093, 0.093, 0.92, 8.6], "900 K": [0.007, 0.07, 0.69, 6.4]}}, "fermi_level_above_the_conduction_band_bottom_eV": {"300 K": [-0.15, -0.1, -0.03, 0.04], "600 K": [-0.37, -0.25, -0.13, 0.0], "900 K": [-0.6, -0.42, -0.24, -0.05]}, "conductivity_mass_in_electron_masses": {"300 K": [3.4, 3.4, 3.5, 3.9], "600 K": [4.7, 4.7, 4.7, 5.2], "900 K": [6.3, 6.3, 6.3, 6.8]}, "seebeck_mass_in_electron_masses": {"300 K": [5.6, 5.6, 5.6, 5.2], "600 K": [4.7, 4.7, 4.6, 4.4], "900 K": [4.1, 4.1, 4.1, 3.9]}, "highest_power_factor_over_relaxation_time_1e10_W_per_m_K2_s": {"300 K": 14, "600 K": 20, "900 K": 20}, "doping_at_that_power_factor_per_cm3": {"300 K": 6e+20, "600 K": 1e+21, "900 K": 1e+21}, "seebeck_coefficient_at_that_power_factor_microvolt_per_K": {"300 K": -169, "600 K": -189, "900 K": -222}, "gap_of_these_bands_eV": 4.95}, "ground_state": {"method": "r²SCAN", "program": "dft", "energy_above_hull_meV_per_atom": 39, "magnetic_order": "none"}, "notes_on_the_results": {"notes": ["The bands are r²SCAN's, corrected by a fit to HSE06's own levels at 38 k-points. Near the edges the fit misses a point that is left out of it by about 1 meV, on average.", "The bands have a gap of 4.95 eV, against a gap of 3.76 eV in r²SCAN with spin–orbit coupling.", "Within 0.3 eV of their bottom, the conduction bands have minima at M (3 valleys), at L (3 valleys, in one spin–orbit branch, 0.17 eV higher), at a point near k = (0.15, 0.14, 0) (6 valleys, 0.18 eV higher) and at A (one valley, shared by 2 bands, 0.29 eV higher). Here k is in the reciprocal axes of the conventional cell. Valleys with a barrier of under 15 meV between them count as one. Where the coupling parts the spins, a valley that is named for a point may lie beside it. Where two bands cross, the interpolation can make the crossing look like a valley.", "The sums count the calculated bands' states within 1.2 eV of the band edges, with BoltzTraP2's limit on the Fermi function's argument (fd._FD_XMAX) set to 60. For the second set, our script finds the mean squared velocity at each energy in bins of 0.005 meV, on up to eight randomly shifted k-meshes.", "BoltzTraP2 interpolated the bands from 207 k-points that symmetry leaves distinct, and misses further points near the edges by about 1 meV. The crystal's lattice planes lie up to 9.2 Å apart, so each k-point near a band edge was put on a line of 16 across the zone, at right angles to those planes. As a check, the sums were repeated with lines of half as many, and with a Fourier series that is smoother from one line to the next, each time with other random shifts. That changes the given tables of Seebeck coefficients and conductivities by 4% or less, with a coefficient's size taken as at least 86 μV/K and at most 500.", "The highest power factor is sought among the dopings of 10¹⁷ to 10²¹ per cm³ that give the coefficient the carriers' own sign, and leave the Fermi level within 0.5 eV of the gap. At 600 and 900 K it is still rising at one of those limits.", "The remaining notes are on the crystal's structure and ground state.", "The crystal lies 39 meV per atom above another structure of this formula, one from the Materials Project in space group P-1."]}, "run_times": {"this_property": ["r²SCAN+SOC single point with band energies, 3 runs (12 atoms, 48 k-points): from 5 s (bands at 8 k-points) to 40 s (bands at 112 k-points) on 16 vCPUs (AMD EPYC), summing to 57 s.", "Gaussian-process model of a hybrid's correction to the bands, 3 runs: 1 to 2 s each on 4 vCPUs (AMD EPYC), summing to 5 s.", "HSE06+SOC single point with band energies, 2 runs (12 atoms, 32 k-points, light settings): 3.1 min (bands at 12 k-points) and 4.7 min (bands at 18 k-points) on 16 vCPUs (AMD EPYC).", "r²SCAN+SOC single point with band energies (12 atoms, 48 k-points, bands at 109 k-points): 35 s on 16 vCPUs (Intel Xeon).", "BoltzTraP2, band interpolation and Boltzmann transport, 3 runs (12 atoms, 22 bands): from 23 s to 31 s (both of those: 207 irreducible k-points) on 4 vCPUs (AMD EPYC), summing to 82 s.", "BoltzTraP2, band interpolation and search for valleys (12 atoms, 22 bands, 104 irreducible k-points): 3 s on 4 vCPUs (AMD EPYC).", "Together these used 2.6 vCPU-hours."]}}